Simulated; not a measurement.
{"formula": "CdS", "space_group": "F-43m", "property": "relaxed structure and ground state", "method": {"name": "LAK", "program": "VASP 6.6.1", "in_general": "The crystal is relaxed with density functional theory in VASP, a plane-wave PAW code, using LAK, a meta-GGA functional, with spin. DFT starts from a learned potential's guess (PET-MAD or PET-OMat) where that lies near the starting structure, and from the starting structure too where the guess goes far. A few collinear magnetic orders are tried wherever a moment survives, and the relaxation keeps the starting symmetry unless such an order lowers it. All this is at 0 K, for perfectly ordered crystals, without zero-point energy, spin–orbit coupling, a Hubbard U or long-range dispersion forces. VASP gives the energies, forces and stresses, and our own optimiser moves the atoms and the cell, with the stress corrected for the finite cutoff."}, "structure": {"cell": {"a": 5.961}, "sites": [["Cd", "4a", 0, 0, 0], ["S", "4c", 0.25, 0.25, 0.25]], "relaxed_in": "LAK", "starting_structure": "a measured one from the Crystallography Open Database", "before_relaxation": {"space_group": "F-43m", "cell": {"a": 5.81}, "sites": [["Cd", "4a", 0, 0, 0], ["S", "4c", 0.25, 0.25, 0.25]]}}, "values": {"volume_Å3_per_atom": 26.48, "density_g_per_cm3": 4.53, "formation_energy_eV_per_atom": -0.93, "band_gap_eV": 1.75, "least_direct_gap_eV": 1.75, "magnetic_order": "none"}, "measured": ["Measured at an unlisted temperature: a = 5.810 Å (Angewandte Chemie (German Edition) 46, 538, 1933; COD 1011251). Cells that old were often given in kX units, and so may be 0.2% too short. The relaxed volume is 8.0% larger."], "notes_on_the_results": {"notes": ["Relaxed CdS: space group F-43m, 2 atoms in the primitive cell, 26.48 Å³ per atom, 4.53 g/cm³", "Neighbours: Cd has 4 S at 2.58 Å [CdS₄ tetrahedron]. S has 4 Cd at 2.58 Å.", "Formation energy: −0.930 eV per atom, from hcp Cd (space group P6_3/mmc) and orthorhombic S₈ (space group Fddd).", "Magnetism: no moments survive from a start with parallel spins.", "Band gap (LAK): 1.75 eV, direct, at Γ."]}, "run_times": {"this_calculation": ["VASP, LAK single point, 2 runs (2 atoms): 15 s (7×7×7 k-mesh) and 16 s (5×5×5 k-mesh, spin-polarised, light settings) on 4 vCPUs (AMD EPYC).", "The learned potential PET-OMat, finite-difference Hessian to precondition DFT's relaxation (2 atoms): 8 s on 4 vCPUs (AMD EPYC).", "VASP, LAK relaxation (2 atoms, 5×5×5 k-mesh, 3 steps): 35 s on 4 vCPUs (AMD EPYC).", "VASP, LAK single point with band energies (2 atoms, 6×6×6 k-mesh, bands at 47 k-points): 36 s on 4 vCPUs (AMD EPYC).", "Together these used 7.3 vCPU-minutes."]}}